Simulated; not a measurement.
{"formula": "Co2GeO3", "space_group": "P-1", "property": "relaxed structure and formation energy", "method": {"name": "r²SCAN+U (U = 2.3 eV on Co)", "program": "dft", "known_error": "On oxides and halides with a U in our tests, it missed measured formation enthalpies by 0.03 eV per atom and volumes by 1% on average. Its competing phases and elements may have used any of our builds. Put on one zero, their energies agreed within 0.13 meV per atom in nine of ten, but about one magnetic run in fifty ended in another state."}, "notes": ["A learned potential took the relaxation's first steps, and DFT finished it. No distortion of lower symmetry was looked for, except any that an order of spins or orbitals brings, so the crystal may be unstable against one.", "The hull is built from a list of measured and predicted phases of these elements, in the same method. Most of those were relaxed by a learned potential and then loosely by DFT, which in a few left the potential's cell as it was.", "The energies of the metals with a U, and of O₂, F₂ and Cl₂, each have a shift that is fitted to measured formation enthalpies.", "A label such as Co1 counts that element's sites, in the structure's order.", "The formation energy is relative to Co's fitted energy, diamond Ge and O₂'s fitted energy.", "Our list of phases has no other structure of this formula, so none was compared.", "Its gap is called direct or indirect in the zone of the magnetic cell, which is twice as large as the crystal's primitive cell and folds its bands.", "In our tests on oxides, the gap in r²SCAN with a U missed measured ones by 0.5 eV on average, and was about as often too wide as too narrow.", "r²SCAN+U can choose the wrong magnetic order, or give one to a crystal that really has none."], "caution": "Some of these results are doubtful; see the notes after them.", "values": {"formation_energy_eV_per_atom": -1.144, "energy_above_hull_meV_per_atom": 261, "band_gap_eV": 1.9, "gap_is_direct": false, "least_direct_gap_eV": 1.95, "density_g_per_cm3": 5.29, "volume_Å3_per_atom": 12.48, "magnetic_order": "antiferromagnetic", "kind_of_order_is_decided_in_this_method": true, "net_moment_μB_per_formula_unit": 0.0, "dimensions_of_bonding": 3, "is_polar": false, "nearest_neighbours_Å": {"Ge–O": 1.88, "Co–O": 1.98}, "neighbours": {"Co1": "4 O at 1.98 to 2.13 Å [CoO₄, with angles of 84 to 137°]", "Co2": "5 O at 2.02 to 2.14 Å [distorted CoO₅ square pyramid]", "Ge": "3 O (1 at 1.88, 1 at 1.89 and 1 at 1.91 Å) [distorted GeO₃ trigonal pyramid]", "O1": "1 Ge at 1.88 Å and 3 Co (1 at 2.01, 1 at 2.02 and 1 at 2.13 Å)", "O2": "1 Ge at 1.89 Å and 3 Co (1 at 1.98, 1 at 2.06 and 1 at 2.12 Å)", "O3": "1 Ge at 1.91 Å and 3 Co (1 at 2.03, 1 at 2.06 and 1 at 2.14 Å)"}, "shortest_distances_of_other_pairs_Å": {"Co–Ge": 2.78, "Co–Co": 2.88, "Ge–Ge": 3.39}, "lowest_mixture_of_other_formulas": [{"formula": "Co2GeO4", "space_group": "Fd-3m", "share_of_atoms": 0.583, "formation_energy_eV_per_atom": -1.586, "structure_is_from": "the Materials Project"}, {"formula": "GeO2", "space_group": "P4_2/mnm", "share_of_atoms": 0.25, "formation_energy_eV_per_atom": -1.917, "structure_is_from": "the Materials Project"}, {"formula": "Co", "share_of_atoms": 0.167}], "energy_above_that_mixture_meV_per_atom": 261}, "structure": {"cell": {"a": 5.024, "b": 5.338, "c": 6.082, "alpha": 90.89, "beta": 92.87, "gamma": 113.14}, "sites": [["Co", "2i", 0.0222, 0.3579, 0.2044], ["Co", "2i", 0.2265, 0.9274, 0.3757], ["Ge", "2i", 0.3891, 0.3154, 0.7594], ["O", "2i", 0.0423, 0.2849, 0.8819], ["O", "2i", 0.1794, 0.2737, 0.4857], ["O", "2i", 0.3607, 0.9505, 0.718]], "relaxed_in": "r²SCAN+U (U = 2.3 eV on Co)", "before_relaxation": {"source": "a calculated one from the Alexandria database", "space_group": "C2/c", "cell": {"a": 9.887, "b": 4.653, "c": 6.126, "beta": 107.62}, "sites": [["Co", "8f", 0.1663, 0.0027, 0.0843], ["Ge", "4e", 0, 0.4945, 0.25], ["O", "4e", 0, 0.903, 0.25], ["O", "8f", 0.188, 0.4992, 0.0945]]}}, "notes_on_the_results": {"notes": ["The crystal's relaxation began in space group C2/c with 12 atoms in the primitive cell, and didn't keep that symmetry.", "Through its 4 O, Co1 shares edges with 2 Co, and corners with 4 Co (Co–O–Co 91 to 150°) and 4 Ge. Through its 5 O, Co2 shares edges with 3 Co and 2 Ge, and corners with 4 Co (Co–O–Co 91 to 150°) and 1 Ge. Through its 3 O, Ge shares edges with 2 Co, and corners with 5 Co.", "The lowest calculated mixture of competing phases rests on the fitted energy of Co, with which that metal's compounds are usually off by 0.1 eV for each of its atoms, and seldom by over 0.3. Alloys and other metal-rich compounds of Co are left out in r²SCAN+U, and one of them might lower the mixture.", "Occupations of the d shells' natural orbitals, out of 1 for each spin, with U = 2.3 eV on Co: Co1, majority 1.00 × 2, 0.99 × 3 and minority 0.99, 0.98, 0.17, 0.09, 0.06; Co2, majority 1.00 × 2, 0.99 × 2, 0.98 and minority 0.99 × 2, 0.16, 0.11, 0.06.", "The electrons with a U may settle in several states, and this is the lowest that a search found in this cell."]}, "run_times": {"relaxation_and_ground_state": ["The learned potential PET-OMat, first guess at the structure, which DFT may not use (12 atoms): 8 s on 4 vCPUs (Intel Xeon).", "r²SCAN+U single point, 25 runs: from 6 s (12 atoms, 72 k-points, light settings) to 32 s (12 atoms, 64 k-points, spin-polarised) on 4 vCPUs (AMD EPYC), summing to 7.8 min.", "r²SCAN+U single point, 57 runs (spin-polarised): from 8 s (24 atoms, 32 k-points, light settings) to 55 s (24 atoms, 126 k-points) on 16 vCPUs (AMD EPYC), summing to 16 min.", "r²SCAN+U search for the lowest filling of the orbitals, 3 runs (spin-polarised, light settings): from 64 s (24 atoms, 12 k-points) to 2.4 min (12 atoms, 30 k-points) on 4 vCPUs (AMD EPYC), summing to 5.1 min.", "r²SCAN+U relaxation, 14 runs (spin-polarised): from 14 s (12 atoms, 72 k-points, 8 steps) to 2.0 min (24 atoms, 40 k-points, 22 steps) on 16 vCPUs (AMD EPYC), summing to 9.8 min.", "r²SCAN+U single point with band energies, 3 runs (24 atoms, 126 k-points, spin-polarised): from 38 s (bands at 15 k-points) to 67 s (bands at 140 k-points) on 16 vCPUs (AMD EPYC), summing to 2.5 min.", "Together these used 8.4 vCPU-hours."]}}